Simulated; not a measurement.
{"formula": "GaAl3Sb4", "space_group": "P-43m", "property": "point defect", "of": {"defect": "Ga on Al's site"}, "method": {"name": "HSE06 supercell at one k-point, with the atoms held where r²SCAN+rVV10 left them after a search in PBEsol, and corrected for its size", "program": "VASP 6.6.1, with our DFT code for the band gap and the permittivities, and pydefect 0.10.1 for the correction", "known_error": "This sort of defect wasn't checked systematically, but donors' levels deeper than 0.1 eV were 0.3 eV from measured ones on average, and anion vacancies' 0.5 eV."}, "notes": ["Charges from +2 to −2 were calculated, in a supercell of 48 atoms whose images lie 10.6 Å apart. There, at one mean-value k-point, away from Γ, VASP relaxed twelve defect structures with PBEsol, and then, with r²SCAN+rVV10, the best at each charge that the defect held. A relaxation stops, often at its first step in the second functional, once it is predicted to gain under 4 meV more in the first or 8 meV in the second, and that gain is counted. One that runs out of steps may have up to 50 meV left. The size correction (after Kumagai and Oba) uses a static permittivity of 12.5.", "An electron that might trap itself beside it wasn't sought. Only the nearest neighbours are listed, so longer bonds may be left out.", "The remaining notes are on the crystal's structure and ground state.", "Without spin–orbit coupling, a narrow gap in r²SCAN+rVV10 of a compound of Sb, Te, Hg or Tl can be too wide as well as too narrow.", "With spin–orbit coupling a gap in r²SCAN+rVV10 is usually too narrow, so it needn't be nearer the real one than the gap without."], "structure": {"cell": {"a": 6.146}, "sites": [["Ga", "1a", 0, 0, 0], ["Al", "3c", 0, 0.5, 0.5], ["Sb", "4e", 0.2494, 0.2494, 0.2494]], "relaxed_in": "r²SCAN+rVV10", "starting_structure": "an ordered model of a disordered alloy, made by putting other elements into a structure from the Materials Project or the Crystallography Open Database and relaxing it with the learned potential PET-OMat"}, "values": {"host_band_gap_eV": 1.12, "stable_charges": [0], "transition_levels": []}, "ground_state": {"method": "r²SCAN+rVV10", "program": "our DFT code", "energy_above_hull_meV_per_atom": 2, "magnetic_order": "none"}, "notes_on_the_results": {"notes": ["VASP then ran HSE06 on one of the defect's structures and on the perfect cell, with the atoms held. Those are the states that were stable in r²SCAN or might become so, and the hybrid hasn't tested any other charge. The valence-band top is the perfect cell's highest level, moved by r²SCAN's step from its k-point to the true top, and the gap of 1.1 eV is HSE06's by our DFT code. These values leave out spin–orbit coupling, which narrows the ground state's gap by 0.21 eV.", "The defect is neutral at every Fermi level, with no level found in the gap. No positive state was found to be stable in the gap. No negative state was found to be stable in the gap.", "Counting from the valence-band top, the study from r²SCAN+rVV10's energies, in the same gap, has no level in the gap.", "At a charge of 0, it has 4 Sb at 2.65 Å, where Al had 4 Sb at 2.66 Å."]}, "run_times": {"this_property": ["Our DFT code, r²SCAN single point, 2 runs (8 atoms): 5 s (54 k-points) and 8 s (256 k-points) on 4 vCPUs (AMD EPYC).", "Our DFT code, r²SCAN single point with band energies, 3 runs (8 atoms, 5×5×5 k-mesh): from 6 s (bands at 4 k-points) to 11 s (bands at 36 k-points) on 4 vCPUs (AMD EPYC), summing to 23 s.", "Our DFT code, HSE06 single point (8 atoms, 54 k-points): 17 s on 16 vCPUs (AMD EPYC).", "Our DFT code, r²SCAN DFPT Γ-point phonons, permittivity and Born charges with their ground state (8 atoms, 5×5×5 k-mesh, 7×7×7 k-mesh for the density and further k-points of its own for the field's response): 27 s on 16 vCPUs (AMD EPYC).", "pydefect, finite-size charge corrections, 11 runs: 2 to 3 s each on 4 vCPUs, summing to 29 s.", "Its runs, timed or not, include those on the perfect crystal, and the semilocal search for the defect's structures."]}}